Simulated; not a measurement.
{"material": "amorphous SiO₂/largely crystalline HfO₂ with an oxide layer of 75% Sn and 25% Y", "family": "dipole layers between amorphous silica and largely crystalline hafnia", "design": {"dopant": "Sn", "codopant": "Y", "share": 25}, "added_cations_1e14_per_cm2": {"Sn": 5.44, "Y": 1.81}, "method": "Learned potentials made this structure. NEP89 quenched the two films, and PET-MAD relaxed them, and then, with every mass set to 25 u, melted the middle of the stack at 5000 K, held it at 3200 K for 4.5 ps, cooled it to 1400 K in 9 ps and then to 100 K, and relaxed it. r²SCAN at 500 eV (PAW, Γ point, dipole correction) then relaxed it for up to 12 steps, towards 0.12 eV/Å. Atoms tagged 0 stayed where the potentials put them, and those tagged 2 moved as one body. The undoped stacks' and crystalline oxides' values were calculated beforehand in the DFT code, with the same PAW files. A threshold shift is the vacuum step of a blank, which is the same stack with a layer of HfO₂, less this stack's.", "check_against_measurements": "This method missed its check: for six elements, differences between mean shifts were 0.32 V off, where 0.25 was allowed and predicting no change gives 0.44. That supports a large change's direction, and not its size. The other quantities are unchecked. No measured shift was compared for Sn. Measured with Y alone, in other stacks: −0.14 V for 0.1 nm of its oxide, and −0.22 V for 0.7 nm (Zheng et al., IEEE Transactions on Electron Devices, 2022).", "limits": "There is no silicon channel, gate metal or fixed charge, and the layer was put at the interface by hand. The potentials have no explicit long-range electrostatics. PET-MAD's energies favour large dipoles more than r²SCAN's do, so it probably exaggerates differences between layers. The slab's free faces can set its gap. The melt's height is fixed by an assumed volume for each oxide, which the added thickness mostly repeats.", "note": "This is one small glass. Its step scatters from glass to glass by 0.6 to 1.2 V, depending on the layer, so only the mean of many is a prediction. A state's shares are as the DFT code divides it among the atoms, and another division would give other shares.", "zero_of_the_shifts": "The blank only adds HfO₂ to HfO₂, which should shift nothing, yet its vacuum step lies 0.26 ± 0.05 V from that of the stack with no layer, for an unknown cause. So the zero of these shifts is unsure by about that much, and those from the blank were mostly more negative than the measured ones. This layer's mean shift is negative from the blank and positive from the stack with no layer, so the calculation doesn't show which way it moves a threshold.", "threshold_shift_of_all_cells_V": {"mean": -0.056, "standard_error": 0.067, "cells": 123, "mean_from_the_stack_with_no_layer": 0.187}, "r2SCAN": {"vacuum_step_hafnia_less_silica_eV": -1.48, "slab_gap_eV": 2.247, "highest_filled_state_shares": {"O": 0.96, "Si": 0.03, "Hf": 0.0, "Sn": 0.0, "Y": 0.01}, "lowest_empty_state_shares": {"O": 0.56, "Si": 0.02, "Hf": 0.03, "Sn": 0.38, "Y": 0.01}, "threshold_shift_V": -0.444, "largest_force_left_eV_per_angstrom": 0.09, "dopants": {"Sn": {"effective_coordination_number": 5.15, "oxygen_bond_angstrom": 2.054, "share_of_its_oxygens_on_Si": 0.32, "share_of_its_oxygens_on_Hf": 0.52}, "Y": {"effective_coordination_number": 5.9, "oxygen_bond_angstrom": 2.264, "share_of_its_oxygens_on_Si": 0.67, "share_of_its_oxygens_on_Hf": 0.17}}, "Si_O_Si_bridges": 43, "oxygens_on_one_Si": 10, "O_O_bonds": 0}, "structure_from_the_learned_potentials": {"cell_angstrom": [10.5, 10.5, 29.0], "elements": "O O O O O Si O Si O O O O Si O Si O Si O Si O O O O Si O Si Si Si O Si O O O Si O Si Si O Si Si O O Si O O Si O Si O O O O O O O Si Si O O O O Si O O O O O O Si O O Si O O O O Hf O Hf Hf Hf Hf O O O O O O O Hf O O O O O O Hf O Hf Hf O O O O O O Hf O O O O Hf O Hf O O O Hf O Hf O O O O Hf O O O O O Hf Hf Hf O O Hf Hf O O Hf O Hf Hf Hf O Sn Sn O Sn O O O Y O O O O O Sn O O Y O Sn Sn O O", "tags": "11101000101010011001111111101001000111111101001000110011101000000100001011211122222121222121112122121111212211212121222222112212221211111211211211111111111111111111111", "positions_angstrom": [[4.236, 1.975, 9.991], [2.432, 7.777, 9.837], [8.874, 5.861, 12.206], [7.817, 4.798, 7.924], [0.23, 4.005, 11.949], [1.522, 1.25, 6.173], [5.402, 3.393, 7.667], [4.64, 0.647, 6.304], [6.493, 10.377, 12.783], [2.52, 8.545, 5.353], [4.168, 4.465, 9.782], [1.077, 5.396, 6.654], [4.379, 0.498, 9.406], [9.558, 6.74, 7.885], [8.636, 4.002, 6.768], [9.668, 0.928, 9.358], [1.832, 7.971, 13.877], [3.071, 0.876, 6.059], [10.462, 2.067, 8.526], [3.927, 0.135, 13.21], [2.043, 8.377, 12.342], [7.677, 6.673, 9.893], [5.049, 10.163, 10.635], [10.116, 5.331, 11.29], [0.644, 1.302, 11.555], [1.307, 8.032, 10.963], [5.02, 9.837, 12.266], [1.106, 8.886, 6.07], [7.352, 8.485, 17.719], [4.436, 5.568, 5.672], [0.708, 10.421, 5.61], [0.778, 2.972, 9.608], [4.964, 9.688, 5.67], [10.241, 6.297, 6.466], [1.336, 2.779, 5.567], [7.951, 9.738, 12.642], [4.067, 3.266, 10.922], [8.803, 0.113, 11.611], [5.029, 3.545, 13.843], [10.153, 0.256, 10.775], [3.136, 7.308, 14.596], [9.547, 4.944, 9.836], [2.011, 4.146, 6.2], [0.335, 9.285, 10.584], [1.316, 8.785, 7.697], [4.153, 4.334, 8.152], [2.583, 3.209, 11.569], [5.995, 3.208, 6.143], [0.04, 7.7, 5.688], [4.352, 5.691, 7.293], [0.567, 6.614, 11.106], [7.987, 8.168, 12.108], [7.597, 3.036, 6.037], [9.241, 5.176, 5.798], [2.952, 10.261, 9.17], [1.069, 2.829, 11.184], [7.547, 6.678, 11.526], [9.753, 3.099, 7.509], [4.902, 8.299, 12.558], [5.626, 4.54, 5.278], [3.855, 8.33, 7.592], [4.02, 8.399, 5.962], [4.667, 7.1, 5.226], [5.421, 1.825, 5.538], [1.115, 1.322, 7.718], [6.331, 6.048, 12.271], [2.792, 3.655, 7.553], [5.012, 0.698, 7.888], [2.661, 8.774, 8.614], [3.067, 4.83, 5.158], [5.065, 3.274, 12.212], [8.626, 5.834, 8.854], [5.747, 0.26, 20.192], [2.134, 2.984, 19.954], [2.191, 1.979, 23.841], [2.331, 0.522, 16.297], [4.012, 9.303, 19.697], [5.804, 8.264, 19.756], [7.44, 8.376, 23.414], [2.189, 5.79, 22.319], [0.44, 8.377, 23.416], [0.44, 3.126, 23.416], [7.441, 6.903, 22.026], [9.258, 0.248, 20.113], [0.44, 9.628, 21.832], [0.817, 6.655, 13.962], [0.441, 1.655, 22.026], [5.691, 7.231, 23.84], [0.441, 4.378, 21.833], [5.603, 6.728, 18.269], [9.188, 9.67, 23.787], [3.911, 7.977, 18.04], [3.932, 5.518, 18.321], [7.428, 0.686, 18.302], [9.189, 1.979, 23.84], [5.651, 2.964, 20.102], [3.941, 8.376, 23.417], [7.439, 1.654, 22.026], [5.613, 1.655, 18.594], [5.689, 5.79, 22.318], [9.166, 5.393, 20.319], [0.655, 2.913, 17.911], [6.488, 3.934, 14.458], [9.233, 8.259, 19.541], [2.19, 7.23, 23.842], [2.053, 5.526, 20.068], [5.689, 0.541, 22.316], [9.19, 7.229, 23.841], [7.603, 5.824, 18.272], [2.213, 8.227, 19.956], [3.938, 4.376, 21.835], [0.507, 9.413, 19.74], [7.44, 9.627, 21.83], [2.277, 6.763, 18.393], [3.938, 9.626, 21.833], [4.056, 4.898, 13.961], [2.188, 9.671, 23.79], [2.189, 0.541, 22.317], [0.44, 6.904, 22.027], [9.19, 0.541, 22.315], [5.69, 1.98, 23.841], [5.689, 4.422, 23.792], [8.95, 5.608, 15.845], [10.483, 5.549, 18.208], [7.44, 3.126, 23.416], [3.94, 1.654, 22.027], [7.039, 7.864, 14.904], [3.94, 6.902, 22.03], [7.438, 4.377, 21.833], [2.187, 4.421, 23.793], [7.421, 4.318, 19.724], [9.19, 5.79, 22.317], [7.47, 9.557, 19.632], [0.505, 0.345, 18.176], [4.295, 2.469, 14.785], [2.303, 1.547, 18.474], [3.9, 4.103, 19.729], [9.189, 4.419, 23.79], [2.151, 0.288, 20.142], [9.262, 1.605, 18.073], [5.69, 9.672, 23.789], [0.318, 4.184, 19.755], [9.142, 7.142, 17.87], [3.94, 3.125, 23.417], [1.064, 3.816, 14.848], [7.228, 4.462, 16.277], [0.504, 9.729, 16.364], [5.83, 5.936, 16.372], [2.298, 5.35, 14.744], [8.903, 3.119, 16.619], [1.155, 9.228, 14.587], [5.709, 5.544, 20.096], [5.337, 6.848, 14.031], [0.812, 8.277, 17.857], [3.906, 2.771, 18.118], [4.013, 0.306, 18.366], [8.684, 9.648, 14.076], [9.485, 8.211, 16.165], [7.556, 9.538, 15.903], [6.673, 3.367, 17.886], [5.784, 0.101, 16.003], [9.052, 7.241, 14.223], [1.786, 5.711, 16.613], [0.054, 4.323, 16.473], [4.019, 0.567, 15.14], [9.064, 2.998, 19.557], [9.196, 0.247, 16.432]]}, "structure_after_r2SCAN": {"cell_angstrom": [10.5, 10.5, 29.0], "elements": "O O O O O Si O Si O O O O Si O Si O Si O Si O O O O Si O Si Si Si O Si O O O Si O Si Si O Si Si O O Si O O Si O Si O O O O O O O Si Si O O O O Si O O O O O O Si O O Si O O O O Hf O Hf Hf Hf Hf O O O O O O O Hf O O O O O O Hf O Hf Hf O O O O O O Hf O O O O Hf O Hf O O O Hf O Hf O O O O Hf O O O O O Hf Hf Hf O O Hf Hf O O Hf O Hf Hf Hf O Sn Sn O Sn O O O Y O O O O O Sn O O Y O Sn Sn O O", "tags": "11101000101010011001111111101001000111111101001000110011101000000100001011211122222121222121112122121111212211212121222222112212221211111211211211111111111111111111111", "positions_angstrom": [[4.124, 1.997, 9.948], [2.394, 7.774, 9.827], [8.786, 5.909, 12.166], [7.817, 4.798, 7.924], [0.17, 4.04, 11.955], [1.522, 1.25, 6.173], [5.402, 3.393, 7.667], [4.64, 0.647, 6.304], [6.424, 10.451, 12.766], [2.52, 8.545, 5.353], [4.138, 4.485, 9.777], [1.077, 5.396, 6.654], [4.349, 0.526, 9.381], [9.558, 6.74, 7.885], [8.636, 4.002, 6.768], [9.642, 0.936, 9.328], [1.737, 8.0, 13.825], [3.071, 0.876, 6.059], [10.462, 2.067, 8.526], [3.844, 0.276, 13.093], [1.99, 8.415, 12.303], [7.651, 6.696, 9.837], [5.069, 10.227, 10.597], [10.057, 5.364, 11.294], [0.558, 1.331, 11.568], [1.254, 8.057, 10.932], [4.957, 9.927, 12.222], [1.106, 8.886, 6.07], [7.207, 8.537, 17.568], [4.436, 5.568, 5.672], [0.708, 10.421, 5.61], [0.754, 2.977, 9.615], [4.964, 9.688, 5.67], [10.241, 6.297, 6.466], [1.336, 2.779, 5.567], [7.862, 9.782, 12.559], [3.993, 3.278, 10.893], [8.711, 0.153, 11.53], [4.913, 3.591, 13.769], [10.097, 0.279, 10.753], [3.029, 7.326, 14.545], [9.518, 4.94, 9.844], [2.011, 4.146, 6.2], [0.278, 9.31, 10.569], [1.316, 8.785, 7.697], [4.153, 4.334, 8.152], [2.523, 3.234, 11.572], [5.995, 3.208, 6.143], [0.04, 7.7, 5.688], [4.352, 5.691, 7.293], [0.494, 6.652, 11.091], [7.879, 8.222, 12.008], [7.597, 3.036, 6.037], [9.241, 5.176, 5.798], [2.938, 10.256, 9.174], [1.006, 2.854, 11.197], [7.467, 6.72, 11.455], [9.753, 3.099, 7.509], [4.791, 8.402, 12.54], [5.626, 4.54, 5.278], [3.855, 8.33, 7.592], [4.02, 8.399, 5.962], [4.667, 7.1, 5.226], [5.421, 1.825, 5.538], [1.115, 1.322, 7.718], [6.23, 6.102, 12.171], [2.792, 3.655, 7.553], [5.012, 0.698, 7.888], [2.661, 8.774, 8.614], [3.067, 4.83, 5.158], [5.009, 3.262, 12.162], [8.626, 5.834, 8.854], [5.579, 0.286, 20.03], [1.969, 3.014, 19.798], [2.019, 1.991, 23.683], [2.172, 0.611, 16.165], [3.849, 9.343, 19.544], [5.647, 8.298, 19.602], [7.269, 8.389, 23.256], [2.017, 5.802, 22.161], [0.268, 8.39, 23.259], [0.269, 3.138, 23.258], [7.269, 6.916, 21.868], [9.093, 0.277, 19.961], [0.268, 9.64, 21.674], [0.708, 6.7, 13.887], [0.269, 1.667, 21.868], [5.52, 7.244, 23.682], [0.269, 4.39, 21.676], [5.43, 6.768, 18.138], [9.016, 9.683, 23.629], [3.749, 8.027, 17.897], [3.776, 5.566, 18.189], [7.265, 0.73, 18.15], [9.018, 1.991, 23.682], [5.482, 2.987, 19.957], [3.769, 8.388, 23.259], [7.268, 1.666, 21.868], [5.447, 1.693, 18.442], [5.518, 5.802, 22.16], [8.998, 5.431, 20.152], [0.491, 2.96, 17.754], [6.366, 3.998, 14.37], [9.077, 8.299, 19.388], [2.018, 7.242, 23.684], [1.877, 5.553, 19.912], [5.518, 0.553, 22.158], [9.018, 7.242, 23.684], [7.44, 5.847, 18.107], [2.056, 8.254, 19.829], [3.766, 4.388, 21.677], [0.351, 9.448, 19.595], [7.268, 9.639, 21.672], [2.124, 6.81, 18.262], [3.766, 9.638, 21.675], [3.919, 4.929, 13.822], [2.016, 9.684, 23.632], [2.018, 0.553, 22.159], [0.269, 6.916, 21.869], [9.018, 0.554, 22.157], [5.518, 1.993, 23.683], [5.518, 4.434, 23.634], [8.8, 5.663, 15.711], [10.32, 5.591, 18.052], [7.268, 3.138, 23.259], [3.769, 1.666, 21.869], [6.92, 7.922, 14.78], [3.768, 6.915, 21.872], [7.266, 4.389, 21.675], [2.015, 4.433, 23.635], [7.259, 4.344, 19.577], [9.019, 5.803, 22.159], [7.31, 9.596, 19.481], [0.33, 0.395, 18.022], [4.173, 2.551, 14.751], [2.14, 1.59, 18.313], [3.736, 4.128, 19.576], [9.018, 4.432, 23.632], [1.983, 0.316, 19.977], [9.087, 1.654, 17.914], [5.519, 9.684, 23.632], [0.154, 4.22, 19.6], [8.98, 7.175, 17.741], [3.768, 3.138, 23.26], [0.926, 3.858, 14.726], [7.085, 4.532, 16.172], [0.338, 9.78, 16.242], [5.672, 5.996, 16.23], [2.18, 5.37, 14.643], [8.741, 3.181, 16.481], [1.064, 9.274, 14.51], [5.556, 5.572, 19.942], [5.22, 6.886, 13.935], [0.687, 8.337, 17.722], [3.744, 2.816, 17.965], [3.851, 0.344, 18.209], [8.61, 9.667, 13.98], [9.368, 8.252, 16.059], [7.403, 9.594, 15.766], [6.502, 3.414, 17.743], [5.631, 0.146, 15.877], [8.948, 7.294, 14.126], [1.664, 5.724, 16.501], [-0.104, 4.37, 16.331], [3.863, 0.646, 15.035], [8.898, 3.033, 19.402], [9.029, 0.298, 16.288]]}, "run_times": ["melt and quench of 2 cells with the learned potential PET-MAD, 64 runs (167 atoms): 2,192 to 5,399 s each on 4 vCPUs (AMD EPYC, Intel Xeon).", "r²SCAN relaxation, 127 runs (167 atoms): 117 to 1,279 s each on 16 vCPUs (AMD EPYC, Intel Xeon).", "HSE06 single point, 4 runs (167 atoms): 496 to 995 s each on 16 vCPUs (AMD EPYC, Intel Xeon)."]}